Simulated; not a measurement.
{"formula": "Pd2Pt3Ga", "space_group": "C2/m", "property": "relaxed structure and formation energy", "method": {"name": "r²SCAN", "program": "our DFT code", "known_error": "On alloys and other crystals with few anions or none in our tests, it missed measured formation enthalpies by 0.05 eV per atom and volumes by 1.5% on average. Its competing phases and elements may have used any of our builds. Put on one zero, their energies agreed within 0.13 meV per atom in nine of ten, but about one magnetic run in fifty ended in another state."}, "notes": ["A learned potential took the relaxation's first steps, and DFT finished it. No distortion of lower symmetry was looked for, except any that an order of spins or orbitals brings, so the crystal may be unstable against one.", "The values with spin–orbit coupling rest on a further run, with no atom moved. All the others leave it out. In our tests on six compounds, our DFT code and VASP differed by 0.01 eV per atom on average in the coupling's effect on the formation energy.", "The hull is built from a list of measured and predicted phases of these elements, in the same method. Most of those were relaxed by a learned potential and then loosely by DFT, which in a few left the potential's cell as it was.", "In our tests the cohesive energies of 22 transition metals missed by 0.4 eV per atom on average, and a compound carries its elements' errors in proportion.", "The states at the Fermi level are averaged over about 0.1 eV.", "A label such as Pd1 counts that element's sites, in the structure's order.", "The formation energy is relative to fcc Pd (ferromagnetic in r²SCAN, unlike the real metal; the moments lower that metal by about 10 meV per Pd atom), fcc Pt and α-Ga.", "Our list of phases has no other structure of this formula, so none was compared."], "structure": {"cell": {"a": 4.864, "b": 8.434, "c": 8.916, "beta": 100.49}, "sites": [["Pd", "2a", 0, 0, 0], ["Pd", "2d", 0, 0.5, 0.5], ["Pd", "4g", 0, 0.3341, 0], ["Pt", "4i", 0.2376, 0, 0.7393], ["Pt", "8j", 0.2489, 0.1713, 0.2605], ["Ga", "4h", 0, 0.1671, 0.5]], "relaxed_in": "r²SCAN", "before_relaxation": {"source": "a calculated one from the Alexandria database", "space_group": "C2/m", "cell": {"a": 4.896, "b": 8.486, "c": 9.038, "beta": 100.47}, "sites": [["Pd", "2a", 0, 0, 0], ["Pd", "2d", 0, 0.5, 0.5], ["Pd", "4g", 0, 0.3341, 0], ["Pt", "4i", 0.2378, 0, 0.7398], ["Pt", "8j", 0.2499, 0.171, 0.2597], ["Ga", "4h", 0, 0.1671, 0.5]]}}, "values": {"formation_energy_eV_per_atom": -0.27, "energy_above_hull_meV_per_atom": 70, "cohesive_energy_eV_per_atom": 4.95, "band_gap_eV": 0.0, "states_at_fermi_level_per_eV_per_atom": 0.98, "unenhanced_sommerfeld_coefficient_mJ_per_K2_per_mol_of_atoms": 2.31, "density_g_per_cm3": 16.03, "volume_Å3_per_atom": 14.98, "magnetic_order": "none", "formation_energy_with_spin_orbit_eV_per_atom": -0.259, "band_gap_with_spin_orbit_eV": 0.0, "states_at_fermi_level_with_spin_orbit_per_eV_per_atom": 0.86, "dimensions_of_bonding": 3, "is_polar": false, "nearest_neighbours_Å": {"Pt–Ga": 2.64, "Pd–Pt": 2.68}, "neighbours": {"Pd1": "6 Pt (2 at 2.78 and 4 at 2.81 Å) and 6 Pd (4 at 2.81 and 2 at 2.82 Å) [cuboctahedron]", "Pd2": "6 Pt at 2.68 Å and 6 Ga at 2.81 Å [cuboctahedron]", "Pd3": "6 Pt (2 at 2.78 and 4 at 2.81 Å) and 6 Pd (1 at 2.80, 2 at 2.81 and 3 at 2.82 Å) [cuboctahedron]", "Pt1": "2 Ga at 2.64 Å, 4 Pd (1 at 2.68, 1 at 2.78 and 2 at 2.81 Å) and 6 Pt (4 at 2.77 and 2 at 2.89 Å) [cuboctahedron]", "Pt2": "2 Ga at 2.64 Å, 4 Pd (1 at 2.68, 1 at 2.78 and 2 at 2.81 Å) and 6 Pt (4 at 2.77 and 2 at 2.89 Å) [cuboctahedron]", "Ga": "6 Pt at 2.64 Å, 3 Ga (2 at 2.80 and 1 at 2.82 Å) and 3 Pd at 2.81 Å [cuboctahedron]"}, "lowest_mixture_of_other_formulas": [{"formula": "Pt3Ga", "space_group": "P4/mbm", "share_of_atoms": 0.364, "formation_energy_eV_per_atom": -0.48, "structure_is_from": "the Materials Project"}, {"formula": "Pd3Pt5", "space_group": "R-3m", "share_of_atoms": 0.364, "formation_energy_eV_per_atom": -0.036, "structure_is_from": "Alexandria"}, {"formula": "Pd13Ga5", "space_group": "C2/m", "share_of_atoms": 0.273, "formation_energy_eV_per_atom": -0.558, "structure_is_from": "the Materials Project"}], "energy_above_that_mixture_meV_per_atom": 70}, "notes_on_the_results": {"notes": ["No lower state came from starting with parallel or opposed spins."]}, "run_times": {"relaxation_and_ground_state": ["The learned potential PET-MAD, first guess at the structure, which DFT may not use (12 atoms): 11 s on 4 vCPUs (AMD EPYC).", "Our DFT code, r²SCAN single point, 3 runs (12 atoms): from 27 s (196 k-points, light settings) to 33 s (240 k-points, light settings) on 4 vCPUs (Intel Xeon), summing to 88 s.", "Our DFT code, r²SCAN single point, 18 runs: from 14 s (12 atoms, 196 k-points, spin-polarised, light settings) to 79 s (24 atoms, 120 k-points, spin-polarised, light settings) on 16 vCPUs (Intel Xeon), summing to 8.4 min.", "Our DFT code, r²SCAN relaxation, 2 runs (12 atoms, 5 steps): 14 s (245 k-points) and 16 s (480 k-points) on 16 vCPUs.", "Our DFT code, r²SCAN single point with band energies (12 atoms, 320 k-points, bands at 330 k-points): 35 s on 16 vCPUs (Intel Xeon).", "Our DFT code, r²SCAN single point with density of states (12 atoms, 108 k-points, 864-point k-mesh for the density of states): 18 s on 16 vCPUs (Intel Xeon).", "Our DFT code, r²SCAN+SOC single point with density of states (12 atoms, 108 k-points, 864-point k-mesh for the density of states): 62 s on 16 vCPUs (AMD EPYC).", "Together these used 3.0 vCPU-hours."]}}